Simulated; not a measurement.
{"formula": "LiGaVO4", "space_group": "C2/m", "property": "Bader charges", "method": {"name": "r²SCAN+U (U = 1 eV on V), with Bader's analysis of the density", "program": "our DFT code", "known_error": "In our tests on over 100 crystals, our DFT code's and VASP's mean charges of an element differed by 0.01 e in the median, and by about 0.3 e at most, in perchlorates, where our DFT code's match a calculation with all the electrons."}, "notes": ["A Bader charge is not an oxidation state: in a salt it's usually smaller, and in an alloy it also counts how the atoms share the space.", "Our own script averages the atoms' charges, and gives any maximum of the density on a bond between two like atoms of a non-metal or metalloid to those atoms.", "The remaining notes are on the crystal's structure and ground state.", "r²SCAN+U can choose the wrong magnetic order, or give one to a crystal that really has none.", "A U can give moments to a compound with one d electron that really has none, as it does the metal SrVO₃, and VO₂, whose ions really pair."], "caution": "The crystal's structure or ground state is in some doubt; see the notes after the results.", "values": {"mean_charges_e": {"Li": 0.91, "Ga": 1.99, "V": 2.22, "O": -1.28}, "mean_basin_volumes_Å3": {"Li": 3.2, "Ga": 7.0, "V": 6.8, "O": 13.5}}, "structure": {"cell": {"a": 10.131, "b": 5.852, "c": 5.85, "beta": 125.16}, "sites": [["Li", "4i", 0.3703, 0, 0.6167], ["Ga", "4e", 0.25, 0.25, 0], ["V", "2a", 0, 0, 0], ["V", "2c", 0, 0, 0.5], ["O", "4i", 0.2273, 0, 0.7455], ["O", "4i", 0.2378, 0, 0.2067], ["O", "8j", 0.0071, 0.2212, 0.7628]], "relaxed_in": "r²SCAN+U (U = 1 eV on V)", "starting_structure": "a calculated one from the Alexandria database"}, "ground_state": {"method": "r²SCAN+U", "program": "our DFT code", "energy_above_hull_meV_per_atom": 74, "magnetic_order": "ferromagnetic", "kind_of_order_is_decided_in_this_method": false}, "notes_on_the_results": {"notes": ["The remaining notes are on the crystal's structure and ground state.", "The magnetic order is undecided, since the lowest states are too close to rank with confidence.", "The gap depends on the order: in r²SCAN+U and on the same k-points, another state, with opposed spins and no net moment, has a gap that is 0.30 eV wider."]}, "run_times": {"this_property": ["Our DFT code, r²SCAN+U single point with Bader charges (14 atoms, 384 k-points, spin-polarised): 35 s on 16 vCPUs (Intel Xeon)."]}}